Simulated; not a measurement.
{"material": "amorphous Si₄₀Al₃₁Hf₂₉ oxynitride with 13% N", "nominal_atomic_percent": {"Al": 11.35, "Hf": 10.61, "N": 8.24, "O": 55.16, "Si": 14.64}, "how_its_cells_were_made": "The learned potential PET-MAD-S 1.6 cooled 6 melts of about 100 atoms (starting temperature 4000 to 4500 K) at 88 to 98 K/ps, with its pressure corrected to DFT's, to 45% of their starting temperature, and then to 300 K in a few ps. VASP, in r²SCAN+rVV10 without spin, then relaxed each glass's atoms and volume at 0 K. Springs kept the hot anions from pairing. So fast a quench leaves more disorder than a real glass has, and the composition may really crystallise or unmix.", "cell": "Number 3 of 6. One cell's values scatter about the glass's.", "atoms_in_the_cell": {"Al": 12, "Hf": 11, "N": 8, "O": 56, "Si": 14}, "structure": {"method": "A learned potential's quench, last relaxed in r²SCAN+rVV10 by our DFT code.", "cubic_cell_side_angstrom": 10.714, "positions_angstrom": {"Al": [[8.5, 10.46, 10.42], [0.9, 7.22, 7.55], [2.29, 5.63, 9.57], [6.44, 1.82, 4.26], [7.56, 9.0, 7.78], [9.0, 6.28, 8.13], [9.49, 7.63, 3.09], [7.79, 3.72, 2.02], [5.67, 9.79, 10.64], [0.48, 0.07, 7.13], [9.84, 2.22, 0.53], [1.01, 8.55, 5.17]], "Hf": [[4.15, 10.02, 3.35], [1.59, 1.74, 2.65], [5.4, 5.0, 0.66], [0.36, 8.07, 10.6], [2.92, 4.32, 3.38], [5.84, 7.26, 3.34], [3.54, 2.34, 6.05], [6.4, 1.03, 8.02], [0.15, 5.31, 1.72], [7.73, 7.26, 0.75], [4.88, 1.73, 1.12]], "N": [[5.98, 9.8, 7.33], [9.86, 7.2, 1.31], [10.24, 8.8, 4.22], [4.33, 8.81, 9.87], [4.63, 2.12, 7.8], [5.7, 9.0, 4.41], [4.38, 10.28, 1.22], [7.48, 7.26, 8.34]], "O": [[5.97, 5.58, 9.62], [3.81, 4.62, 5.31], [8.37, 10.57, 3.72], [7.31, 9.24, 0.29], [4.17, 0.38, 5.33], [6.06, 0.74, 10.12], [2.32, 10.71, 2.82], [0.63, 0.76, 8.71], [1.94, 6.12, 2.6], [0.47, 4.39, 5.48], [4.72, 7.06, 7.76], [9.94, 0.26, 5.94], [6.16, 3.24, 1.69], [0.8, 1.67, 0.52], [9.46, 6.2, 6.42], [6.03, 5.07, 7.0], [8.02, 9.18, 5.91], [7.65, 2.53, 7.66], [10.02, 6.0, 3.73], [10.3, 7.37, 8.82], [3.5, 5.99, 0.31], [2.32, 7.36, 8.77], [10.26, 3.13, 7.56], [5.82, 7.17, 1.21], [1.91, 10.07, 10.43], [4.94, 3.19, 10.35], [10.01, 9.64, 10.66], [9.09, 2.22, 9.74], [5.43, 1.04, 3.04], [0.92, 5.73, 10.68], [5.66, 3.12, 5.12], [1.09, 6.85, 5.67], [2.31, 8.09, 0.95], [4.36, 5.53, 2.51], [2.64, 9.13, 4.9], [6.21, 5.7, 4.5], [1.05, 5.39, 7.91], [9.47, 3.69, 1.42], [3.38, 2.82, 1.91], [7.93, 2.4, 3.33], [7.76, 7.69, 2.78], [8.67, 0.96, 1.21], [2.54, 2.5, 4.27], [0.72, 8.97, 6.93], [1.11, 3.81, 2.62], [8.75, 4.74, 8.88], [6.77, 0.75, 5.59], [3.09, 4.22, 9.06], [7.44, 5.3, 1.36], [2.01, 0.6, 6.4], [2.07, 3.08, 7.05], [8.18, 10.38, 8.69], [3.01, 1.64, 9.92], [3.33, 9.31, 7.42], [3.93, 7.95, 2.75], [10.4, 1.43, 3.06]], "Si": [[6.09, 6.25, 8.16], [9.22, 9.9, 4.99], [3.09, 10.15, 6.09], [1.56, 0.89, 9.97], [3.25, 9.35, 0.34], [8.89, 3.19, 8.44], [6.39, 9.85, 5.69], [0.8, 4.0, 7.06], [5.47, 4.71, 5.52], [3.8, 8.18, 8.44], [10.52, 5.85, 5.28], [3.2, 6.8, 1.77], [8.88, 1.1, 2.86], [3.89, 2.85, 9.13]]}}, "density": {"method": "The volume that VASP's r²SCAN+rVV10 gave after the learned potential's quench.", "known_error": "It was 4% from the measured density (root mean square) in 45 oxide glasses and dense films.", "g_per_cm3": 4.98}, "thermal_conductivity": {"method": "Calculated by the harmonic theory of Allen and Feldman, in r²SCAN+rVV10 without spin, by our plane-wave PAW DFT code. That relaxed the cell's atoms again at its volume, to 0.003 eV/Å, and found its force constants by perturbation theory, at 500 eV and Γ. They were interpolated to 4×4×4 wavevectors, with the long-ranged forces of the Born charges. A mode's diffusivity sums its couplings to the others by the heat flux, and we gave that sum's delta function a Gaussian's standard deviation of 1.4 meV, which is four spacings of the lower half of the modes. The modes have Bose–Einstein statistics, and the structure is frozen at every temperature. Anharmonicity, the long free paths of sound waves, any electrons' heat and a film's interfaces are left out.", "known_error": "It usually reads low, and it failed its check on films. For about 55 bulk oxide glasses at room temperature, it gave a median 0.8 of the measured value, and 0.65 to 1.1 for eight in ten. About a quarter of those were measured as diffusivities, which we multiplied by our own heat capacities. For 19 oxide and nitride films the median was 0.8 too, but that range was 0.5 to 1.6, and it predicted the changes between one laboratory's films no better than assuming none. In–Zn and In–Ga–Zn oxides read 0.45 to 0.75, and no oxide of Hf or Zr could be checked. Other temperatures are nearly unchecked, and the cold values can be much lower still, as Si₃N₄'s was at 100 K.", "at_300_k_w_per_m_k": 0.859, "along_x_y_and_z_at_300_k_w_per_m_k": [0.875, 0.895, 0.806], "by_temperature_w_per_m_k": {"100 K": 0.388, "150 K": 0.559, "200 K": 0.689, "250 K": 0.786, "300 K": 0.859, "400 K": 0.957, "500 K": 1.02, "600 K": 1.05}}, "dielectric_response": {"method": "Perturbation theory in r²SCAN+rVV10 by our DFT code, on a shifted 2×2×2 mesh, with the ions' part from the harmonic modes at Γ. One soft mode can dominate that part in a cell.", "known_error": "These weren't themselves checked against measurements. In 356 oxide cells both constants were a median 2% above those of a method in VASP, whose static constant erred by about 25% against measured oxides. That one was 1.6 to 1.8 times too high for five of nine films with much La or Zr, and only 0.4 to 0.6 of the four highest measured constants, those of Nb₂O₅, SrTa₂O₆, LaLuO₃ and a bismuth borate.", "electronic_dielectric_constant": 3.3, "static_dielectric_constant": 10.4, "mean_born_charges_e": {"Al": 2.83, "Hf": 4.59, "N": -2.44, "O": -2.01, "Si": 3.41}}, "run_times": ["r²SCAN+rVV10 relaxation, perturbation theory with a field and Allen–Feldman sums in our DFT code (101 atoms): 593 s on 16 vCPUs (AMD EPYC)."]}